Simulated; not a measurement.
{"formula": "MgCuAs", "space_group": "P4/nmm", "property": "phonon spectrum", "method": {"name": "harmonic phonons by finite displacements in r²SCAN", "program": "The DFT code for the forces and phonopy 4.13 for the interpolation, with our own scripts for the force constants and sums", "known_error": "In our tests of r²SCAN on insulators without moments, the highest optical frequency at Γ, without any longitudinal shift, was typically 1.3% from the measured one (91 crystals) and the entropy at 298 K 1.2% (62), with nine in ten within about 6 and 4%, but one soft polar mode was 30% too low."}, "notes": ["The force constants are from frozen waves at 8 distinct wavevectors, on a superlattice that is at least 11 Å across.", "The sums over the modes are given whether or not the crystal survives to each temperature, and leave out anharmonicity and thermal expansion.", "An instability between the calculated wavevectors could be missed, as could a weak one to a uniform strain.", "The Debye temperature is that of a Debye spectrum with the same mean frequency, and can lie far from the usual one, which rests on the sound waves.", "The dispersion's lines are in the reciprocal axes of the conventional cell, and run from Γ up to the wave that doubles the primitive cell. A point with * is interpolated, which is least sure for the lowest branches, and can make a real mode imaginary. Without the LO–TO splitting, its longitudinal modes may be too low at ζ = 0, and any interpolated point is less sure.", "The remaining notes are on the crystal's structure and ground state.", "A real form can lie above another if it is made at high pressure or temperature. DFT can also misrank two forms, as r²SCAN puts rutile above anatase, and hcp Co above bcc."], "caution": "Some of these results are doubtful; see the notes after them.", "values": {"has_imaginary_modes": false, "highest_frequency_cm-1": 293, "optical_frequencies_at_gamma_cm-1": [73, 73, 114, 114, 119, 136, 136, 161, 177, 194, 194, 217, 217, 245, 259], "frequencies_at_zone_boundary_cm-1": {"R": [48, 48, 74, 74, 92, 92, 146, 146, 151, 151, 192, 192, 194, 194, 230, 230, 292, 292], "Z": [48, 48, 72, 72, 101, 116, 116, 121, 134, 134, 153, 181, 202, 202, 210, 210, 256, 289], "X": [54, 54, 88, 88, 106, 106, 150, 150, 160, 160, 181, 181, 186, 186, 233, 233, 262, 262], "A": [72, 72, 95, 95, 103, 103, 130, 130, 148, 148, 181, 181, 215, 215, 231, 231, 251, 251], "M": [88, 88, 91, 91, 103, 103, 119, 119, 145, 145, 158, 158, 221, 221, 227, 227, 251, 251]}, "dispersion_cm-1": {"(ζ, 0, 0)": {"ζ = 0": [0, 0, 0, 73, 73, 114, 114, 119, 136, 136, 161, 177, 194, 194, 217, 217, 245, 259], "ζ = 1/8*": [18, 27, 52, 76, 83, 114, 120, 122, 136, 139, 165, 176, 194, 204, 214, 219, 246, 258], "ζ = 1/4*": [30, 52, 77, 87, 96, 110, 134, 138, 139, 144, 174, 177, 193, 205, 221, 224, 249, 259], "ζ = 3/8*": [40, 69, 72, 98, 103, 105, 145, 146, 151, 160, 171, 186, 188, 194, 229, 231, 256, 262], "ζ = 1/2": [54, 54, 88, 88, 106, 106, 150, 150, 160, 160, 181, 181, 186, 186, 233, 233, 262, 262]}, "(ζ, ζ, 0)": {"ζ = 0": [0, 0, 0, 73, 73, 114, 114, 119, 136, 136, 161, 177, 194, 194, 217, 217, 245, 259], "ζ = 1/8*": [37, 44, 60, 84, 84, 111, 123, 131, 138, 141, 168, 175, 199, 206, 214, 218, 247, 258], "ζ = 1/4": [63, 72, 90, 90, 96, 102, 131, 144, 148, 163, 175, 176, 209, 210, 212, 222, 251, 256], "ζ = 3/8*": [79, 87, 91, 94, 97, 101, 128, 139, 148, 154, 158, 178, 216, 218, 218, 226, 252, 252], "ζ = 1/2": [88, 88, 91, 91, 103, 103, 119, 119, 145, 145, 158, 158, 221, 221, 227, 227, 251, 251]}, "(0, 0, ζ)": {"ζ = 0": [0, 0, 0, 73, 73, 114, 114, 119, 136, 136, 161, 177, 194, 194, 217, 217, 245, 259], "ζ = 1/8*": [18, 18, 35, 73, 73, 115, 115, 119, 136, 136, 162, 174, 195, 195, 216, 216, 252, 259], "ζ = 1/4*": [34, 34, 67, 72, 72, 116, 116, 120, 135, 135, 161, 174, 197, 197, 214, 214, 257, 270], "ζ = 3/8*": [44, 44, 72, 72, 91, 116, 116, 121, 134, 134, 156, 179, 200, 200, 212, 212, 256, 283], "ζ = 1/2": [48, 48, 72, 72, 101, 116, 116, 121, 134, 134, 153, 181, 202, 202, 210, 210, 256, 289]}}, "density_of_states": {"bin_width_cm-1": 20, "percent_of_modes": [0, 1, 4, 9, 13, 6, 6, 15, 8, 8, 9, 9, 5, 5, 1]}, "mean_frequency_cm-1": 156, "mean_frequency_by_element_cm-1": {"Mg": 206, "Cu": 108, "As": 153}, "debye_temperature_of_the_mean_frequency_K": 298, "widest_gap_cm-1": 12, "branch_groups": [{"branches": 16, "range_cm-1": [0, 233], "kinetic_energy_percent": {"Cu": 37, "As": 36, "Mg": 27}}, {"branches": 2, "range_cm-1": [245, 293], "kinetic_energy_percent": {"Mg": 84, "As": 13}}], "zero_point_energy_meV_per_atom": 28.9, "vibrational_free_energy_meV_per_atom": {"50 K": 28, "100 K": 24, "200 K": 4, "298 K": -28, "600 K": -168, "1000 K": -413}, "vibrational_entropy_J_per_K_mol_atoms": {"50 K": 4.0, "100 K": 12.5, "200 K": 26.2, "298 K": 35.3, "600 K": 52.3, "1000 K": 64.9}, "isochoric_heat_capacity_J_per_K_mol_atoms": {"50 K": 7.9, "100 K": 16.6, "200 K": 22.2, "298 K": 23.6, "600 K": 24.6, "1000 K": 24.8}, "isochoric_specific_heat_at_298_K_J_per_g_K": 0.436, "mean_on_site_force_constant_N_per_m": {"Mg": 65, "Cu": 51, "As": 116}, "rms_displacement_along_one_axis_at_298_K_Å": {"Mg": 0.11, "Cu": 0.127, "As": 0.091}, "rms_displacement_along_one_axis_at_0_K_Å": {"Mg": 0.062, "Cu": 0.054, "As": 0.042}, "rms_displacement_by_axis_at_298_K_Å": {"Mg": {"c": 0.1, "perpendicular to c": 0.114}, "Cu": {"c": 0.115, "perpendicular to c": 0.133}, "As": {"c": 0.089, "perpendicular to c": 0.093}}}, "structure": {"origin_choice": 2, "cell": {"a": 3.961, "c": 6.266}, "sites": [["Mg", "2c", 0.25, 0.25, 0.3209], ["Cu", "2a", 0.75, 0.25, 0], ["As", "2c", 0.25, 0.25, 0.7466]], "relaxed_in": "r²SCAN", "starting_structure": "a calculated one from the Materials Project"}, "ground_state": {"method": "r²SCAN", "program": "dft", "energy_above_hull_meV_per_atom": 22, "magnetic_order": "none"}, "notes_on_the_results": {"notes": ["With so small a gap the electrons are smeared by 0.15 eV, as a metal's are, which can put some of them across it.", "The band gap in r²SCAN is too small for Born charges, so the LO–TO splitting is left out near Γ, and the top of each band of modes may be too low. So may the highest frequency, and any gap between the bands may be too wide or not be real.", "The zone's boundary is listed only where a wave doubles the cell. The softest mode there has 65% of its kinetic energy on Cu and 31% on As, and moves the atoms mostly perpendicular to c. Cu moves furthest.", "The remaining notes are on the crystal's structure and ground state.", "Another structure of this formula, in space group Pnma, lies 7 meV per atom below the crystal.", "In r²SCAN, a gap as narrow as this crystal's is often half the real one, or less."]}, "run_times": {"this_property": ["r²SCAN single point (6 atoms, 1,024 k-points): 17 s on 4 vCPUs (AMD EPYC).", "r²SCAN single point, 25 runs: from 17 s (6 atoms, 1,024 k-points) to 1.7 min (24 atoms, 256 k-points) on 16 vCPUs (AMD EPYC), summing to 21 min.", "phonopy, phonon spectrum and thermal properties from given force constants (6 atoms): 1 s on 4 vCPUs (Intel Xeon).", "phonopy, phonon density of states from given force constants (6 atoms): 1 s on 4 vCPUs (Intel Xeon).", "phonopy, phonon dispersion from given force constants (6 atoms): 1 s on 4 vCPUs (Intel Xeon).", "Together these used 5.5 vCPU-hours."]}}